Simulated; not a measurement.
{"formula": "Y3GeSe2", "space_group": "P-3m1", "property": "relaxed structure and formation energy", "method": {"name": "r²SCAN", "program": "dft", "known_error": "On compounds other than oxides and halides in our tests, it missed measured formation enthalpies by 0.06 eV per atom and volumes by 1.6% on average. Its competing phases and elements may have used any of our builds. Put on one zero, their energies agreed within 0.13 meV per atom in nine of ten, but about one magnetic run in fifty ended in another state."}, "notes": ["A learned potential took the relaxation's first steps, and DFT finished it. No distortion of lower symmetry was looked for, except any that an order of spins or orbitals brings, so the crystal may be unstable against one.", "The hull is built from a list of measured and predicted phases of these elements, in the same method. Most of those were relaxed by a learned potential and then loosely by DFT, which in a few left the potential's cell as it was.", "In our tests the cohesive energies of 22 transition metals missed by 0.4 eV per atom on average, and a compound carries its elements' errors in proportion.", "The states at the Fermi level are averaged over about 0.1 eV.", "A label such as Y1 counts that element's sites, in the structure's order.", "The formation energy is relative to hcp Y (ferromagnetic in r²SCAN, unlike the real metal; the moments lower that metal by about 40 meV per Y atom), diamond Ge and trigonal Se."], "values": {"formation_energy_eV_per_atom": -1.766, "energy_above_hull_meV_per_atom": 54, "cohesive_energy_eV_per_atom": 5.31, "band_gap_eV": 0.0, "states_at_fermi_level_per_eV_per_atom": 0.28, "unenhanced_sommerfeld_coefficient_mJ_per_K2_per_mol_of_atoms": 0.66, "density_g_per_cm3": 5.56, "volume_Å3_per_atom": 24.77, "magnetic_order": "none", "dimensions_of_bonding": 3, "is_polar": false, "nearest_neighbours_Å": {"Y–Ge": 2.84, "Y–Se": 2.9}, "neighbours": {"Y1": "6 Se at 2.90 Å [YSe₆ octahedron]", "Y2": "3 Ge at 2.84 Å and 3 Se at 3.01 Å", "Ge": "6 Y at 2.84 Å [octahedron]", "Se": "6 Y (3 at 2.90 and 3 at 3.01 Å) [SeY₆ octahedron]"}, "shortest_distances_of_other_pairs_Å": {"Y–Y": 3.92}, "lowest_mixture_of_other_formulas": [{"formula": "Y10Ge3Se7", "space_group": "C2/m", "share_of_atoms": 0.833, "formation_energy_eV_per_atom": -1.845, "structure_is_by_analogy": true}, {"formula": "Y2GeSe", "space_group": "I4_1/amd", "share_of_atoms": 0.167, "formation_energy_eV_per_atom": -1.643, "structure_is_by_analogy": true}], "energy_above_that_mixture_meV_per_atom": 46}, "structure": {"cell": {"a": 4.121, "c": 10.105}, "sites": [["Y", "1a", 0, 0, 0], ["Y", "2d", "1/3", "2/3", 0.3458], ["Ge", "1b", 0, 0, 0.5], ["Se", "2d", "1/3", "2/3", 0.8366]], "relaxed_in": "r²SCAN", "before_relaxation": {"source": "a guess, made by putting other elements into another crystal's structure, and relaxing or resizing it with learned potentials", "space_group": "P-3m1", "cell": {"a": 4.137, "c": 10.028}, "sites": [["Y", "1a", 0, 0, 0], ["Y", "2d", "1/3", "2/3", 0.3454], ["Ge", "1b", 0, 0, 0.5], ["Se", "2d", "1/3", "2/3", 0.8388]]}}, "notes_on_the_results": {"notes": ["Through its 6 Se, Y1 shares edges with 12 Y, and corners with 6 Y (Y–Se–Y 177°). Through its 3 Se, Y2 shares edges with 3 Y, and corners with 9 Y (Y–Se–Y 86 to 177°). That count leaves out Ge.", "The crystal lies 54 meV per atom above another structure of this formula, one from OQMD in space group Immm. That structure has a formation energy of −1.820 eV per atom and 24.6 Å³ per atom, and is listed with 6 atoms in its primitive cell. On its own mesh of k-points, that structure's gap is zero in r²SCAN.", "The relaxed crystal is itself among the listed phases, one built by analogy with a form of Y₃GeS₂.", "No lower state came from starting with parallel or opposed spins."]}, "run_times": {"relaxation_and_ground_state": ["The learned potential PET-MAD, first guess at the structure, which DFT may not use (6 atoms): 11 s on 4 vCPUs (Intel Xeon).", "r²SCAN single point, 8 runs: from 6 s (6 atoms, 243 k-points, light settings) to 18 s (12 atoms, 144 k-points, spin-polarised, light settings) on 4 vCPUs (AMD EPYC), summing to 82 s.", "r²SCAN single point, 2 runs (12 atoms, 144 k-points, spin-polarised, light settings): 12 to 13 s each on 16 vCPUs (AMD EPYC).", "r²SCAN relaxation (6 atoms, 243 k-points, 5 steps): 12 s on 4 vCPUs (AMD EPYC).", "r²SCAN single point with band energies (6 atoms, 400 k-points, bands at 192 k-points): 13 s on 4 vCPUs (AMD EPYC).", "Together these used 15 vCPU-minutes."]}}